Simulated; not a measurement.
{"step": "Ir(PF3)2* → Ir(PF3)* + PF3*", "face": "IrAl(110)", "about": "Part of a network of reactions for the thermal atomic layer deposition of IrAl on itself. The slab was cut from the crystal at rev-vdW-DF2's lattice (a = 3.006 Å), and is 6.5 Å thick, with its lowest 50% of atoms held and Al and Ir outermost. In rev-vdW-DF2 it had the lowest surface energy, by only 1 to 3%, of 8 endings of 5 low-index faces that aren't polar, each in its smallest cell, at chemical potentials midway between those of the film's equilibria with its two neighbouring solids. In rev-vdW-DF2's tests of this slab with Cl, CO and an adatom, a finer k-mesh than the energies' moved an energy of adsorption by up to 0.04 eV (2.2%), a wider cell (where the site was the same) by 0.02 eV (1.0%), and more held layers by 0.08 eV (4.1%), where the percentages are of those energies' mean size.", "method": "Plane-wave PAW DFT in our DFT code. rev-vdW-DF2 made the structures and vibrations, from starts that learned potentials proposed, and r²SCAN+rVV10, optB88-vdW and RPBE are single points on those structures. optB88-vdW is close kin to rev-vdW-DF2, so their agreement shows little, and RPBE has no dispersion, so it binds large fragments too weakly. A star marks what is adsorbed. Each fragment is alone in its cell on a clean face, where a film that grows is crowded and rough. Energies are electronic, with no zero-point energy unless they say so. The slab is Al32Ir32, with its lowest 32 atoms held, in a cell of 1.02 nm² by 25 Å, with a dipole correction. Its k-mesh is 2×2 shifted for structures and 3×3 for energies, which are extrapolated from a Gaussian smearing of 0.2 eV. Each energy had a search for lower electronic states. rev-vdW-DF2's also tested for a magnet, and the other methods have spin only where it found one. Wavenumbers are with the slab held still, so by the reduced mass the stretch of a bond to one of its atoms is too low, by up to about half where that atom is much the lighter. Reactants and products are each at their lowest found, and apart, from runs that aren't among those timed here. Atoms count as bonded within 1.22 times the sum of their covalent radii plus 0.1 Å, and hollows of different stacking aren't told apart.", "search": "The learned potential PET-MAD began 18 scans and 40 guesses with the bonds half made, and refined the lowest, which it also tried at 24 other places. Another learned potential climbed from 32 copies of the lowest tops. DFT tried 1 of the lowest paths, and a lower one may exist. Moves between sites and conformers are taken to be faster than the step. One calculator jumped between all these structures, which is the likely cause of any warning on its trajectory's energy.", "known_errors": ["Against 15 barriers of small molecules on Ru, Rh, Ir and NiAl, derived from measurements (three are those of functionals that match molecular beams, one of them RPBE), the mean absolute error was 0.41 eV (46% of the mean size) in rev-vdW-DF2, 0.50 (55%) in r²SCAN+rVV10, 0.35 (39%) in optB88-vdW and 0.16 (18%) in RPBE. On average rev-vdW-DF2 put the 7 from the gas 0.56 eV (77%) too low, the 5 splittings on the surface 0.29 eV (31%) too low and the 3 recombinations 0.28 eV (22%) too high. In rev-vdW-DF2, 29 differences between them of over 0.2 eV (0.87 on average) were 58% off, and 86% had the right sign. So rev-vdW-DF2 missed our pass mark (0.2 eV and 25%, with differences under 50% off and 85% right in sign). RPBE met it. Trends between faces are barely tested. No measured case had a halogen, a precursor or a large ligand, or was on Mo or a silicide.", "In all 26 whole reactions that were checked against tabulated enthalpies (of metal halides, carbonyls and RuO₄), all four methods put the way from the gaseous precursor to the film too far uphill, by a mean 1.6 to 1.9 eV a molecule (47% to 57% of the mean size). Their spread doesn't show this error, and how it's shared among the steps is unknown.", "A random 162 steps were searched again on PET-MAD alone, about three times as hard and from another seed. In rev-vdW-DF2 its top was over 0.1 eV lower (about 14% of a typical barrier) in 24, and that much higher in 11. Only 10 of the lower ones were converged saddles that lead to the products, and those were at most 0.5 eV lower.", "As a test of the program alone, VASP made r²SCAN+rVV10 single points on the same structures for 1099 steps of smaller fragments without spin. Its barriers differed from our DFT code's by a mean 0.004 eV (0.6% of their mean size), and by at most 0.03."], "outcome": "The top is a saddle that was converged on DFT's forces, with a negative curvature along its mode. DFT relaxations from its two sides gave the structures before and after it. Those could stop at 0.05 eV/Å, so either may be a shelf and no true minimum.", "top_above_the_reactants_eV": {"r²SCAN+rVV10": 1.28}, "reaction_energy_eV": {"rev-vdW-DF2": 0.1, "r²SCAN+rVV10": 0.05, "optB88-vdW": 0.13, "RPBE": 0.06, "range": "0.08 eV, of values near zero (0.08 eV without RPBE)", "signs": "agree"}, "rates": {"about": "By transition-state theory, at kT/h over the highest in free energy of the top and the two sides, with no tunnelling, diffusion or count of equivalent paths. Where two fragments meet, a constant is per site, and is to be multiplied by both coverages. The adsorbate's atoms vibrate harmonically on a rigid slab, with imaginary modes and those under 50 cm⁻¹ raised to that, which understates the entropy of what is loosely bound.", "°C": [200, 300, 400], "forward": {"rev-vdW-DF2_zero_point_change_to_the_top_eV": -0.01, "rev-vdW-DF2_prefactor_over_the_top_at_300_°C_per_s": "2.0e+12", "log10_rate_constant_per_s": {"rev-vdW-DF2": [-0.8, 1.5, 3.1], "r²SCAN+rVV10": [-1.2, 1.1, 2.8], "optB88-vdW": [-0.8, 1.5, 3.1], "RPBE": [-0.9, 1.4, 3.1], "range": [0.4, 0.4, 0.3], "range_without_RPBE": [0.4, 0.4, 0.3]}}, "backward": {"rev-vdW-DF2_zero_point_change_to_the_top_eV": 0.0, "rev-vdW-DF2_prefactor_over_the_top_at_300_°C_per_s": "1.6e+12", "log10_rate_constant_per_s": {"rev-vdW-DF2": [0.1, 2.2, 3.7], "r²SCAN+rVV10": [-0.8, 1.5, 3.1], "optB88-vdW": [0.4, 2.5, 3.9], "RPBE": [-0.3, 1.9, 3.4], "range": [1.2, 1.0, 0.8], "range_without_RPBE": [1.2, 1.0, 0.8]}}}, "in_rev-vdW-DF2": {"apart": {"Ir(PF3)2*": "Ir to 2 Al and 2 Ir", "Ir(PF3)*": "Ir to 2 Al and 2 Ir", "PF3*": "P to 1 Ir"}, "along_the_path": {"before": {"eV_against_the_top_on_the_structures_mesh": -0.78, "parting_Ir1–P3_Å": 2.72, "bonded": "Ir to 2 Al and 2 Ir; P to 1 Ir"}, "top": {"eV_against_the_top_on_the_structures_mesh": 0.0, "parting_Ir1–P3_Å": 3.55, "bonded": "Ir to 2 Al and 1 Ir; P to 1 Ir"}, "after": {"eV_against_the_top_on_the_structures_mesh": -0.67, "parting_Ir1–P3_Å": 4.52, "bonded": "Ir to 2 Al and 2 Ir; P to 1 Ir"}}, "at_the_top": {"bonds_to_the_slab_Å": {"Ir1–Ir(s)": [2.46], "Ir1–Al(s)": [2.54, 2.71], "P3–Ir(s)": [2.18]}, "own_bonds_Å": {"F2–P3": 1.59, "P3–F4": 1.58, "P3–F5": 1.58, "Ir1–P7": 2.15, "F6–P7": 1.58, "P7–F8": 1.58, "P7–F9": 1.58}, "bader_charge_e": -0.7, "bader_charges_e": {"Ir1": -0.79, "F2": -0.81, "P3": 2.42, "F4": -0.8, "F5": -0.81, "F6": -0.81, "P7": 2.46, "F8": -0.78, "F9": -0.79}, "work_function_eV": {"clean": 5.22, "with_it": 5.32}, "d_band_centre_of_the_bonded_atoms_when_clean_eV": -1.69, "largest_move_of_a_slab_atom_Å": 0.26, "wavenumbers_cm-1": "29i 31 35 48 53 60 79 83 130 189 197 203 208 217 257 342 345 355 366 497 510 794 796 810 826 832 848", "structure_Å": "Ir1 0.00 0.00 1.81; F2 -4.04 2.87 2.77; P3 -3.03 1.81 2.16; F4 -3.47 0.60 3.09; F5 -1.78 2.29 3.00; F6 -2.22 -1.99 3.19; P7 -0.82 -1.26 3.34; F8 -1.05 -0.68 4.79; F9 0.03 -2.53 3.72; Al(s) -0.32 1.66 -0.09; Al(s) -1.94 -0.89 0.15; Ir(s) 0.68 -1.10 -0.27; Ir(s) -2.95 1.57 -0.01"}}, "run_times": ["a search for a fragment's poses with the learned potential PET-MAD (73 atoms): 475 s on 16 vCPUs (AMD EPYC).", "a search for a step's saddles with the learned potential PET-MAD (73 atoms): 697 s on 16 vCPUs (AMD EPYC).", "rev-vdW-DF2 search for a saddle and its ends in our DFT code, with the learned potential PET-MAD choosing the steps, 2 runs (73 atoms): 439 to 746 s each on 16 vCPUs (AMD EPYC).", "rev-vdW-DF2 relaxation of a slab in our DFT code (64 atoms): 18 s on 16 vCPUs (AMD EPYC).", "rev-vdW-DF2 single point on a slab in our DFT code, with a search for lower electronic states, 3 runs (64 to 73 atoms): 13 to 214 s each on 16 vCPUs (AMD EPYC).", "r²SCAN+rVV10 single point on a slab in our DFT code, with a search for lower electronic states, 2 runs (64 to 73 atoms): 79 to 100 s each on 16 vCPUs (AMD EPYC).", "optB88-vdW single point on a slab in our DFT code, with a search for lower electronic states, 2 runs (64 to 73 atoms): 30 to 36 s each on 16 vCPUs (AMD EPYC).", "RPBE single point on a slab in our DFT code, with a search for lower electronic states, 2 runs (64 to 73 atoms): 19 to 25 s each on 16 vCPUs (AMD EPYC).", "searches for saddles and their ends with a learned potential, and not DFT (73 atoms): 8 s on one shared H100.", "rev-vdW-DF2 relaxation of a held top in our DFT code, with the learned potential PET-MAD choosing the steps (73 atoms): 160 s on 16 vCPUs (Intel Xeon).", "rev-vdW-DF2 force constants of an adsorbate by finite differences in our DFT code, 2 runs (73 atoms): 384 to 1,084 s each on 16 vCPUs (Intel Xeon)."]}